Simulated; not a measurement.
{"formula": "Zn2Ti3O8", "space_group": "P4_332", "property": "orbital make-up of the electronic states", "method": {"name": "r²SCAN, with Löwdin's projections of the states", "program": "our DFT code", "known_error": "In our tests on 61 crystals, our DFT code and VASP agreed within 0.05 eV on a centre and 1 point on a share nine times in ten, but another choice of orbitals often changes a share by 10 to 60% of itself, and typically moves a centre by 0.1 eV, or by 0.3 for an early metal's d and 0.7 for a metal's p."}, "notes": ["Our DFT code projects the states on free atoms' orbitals, made orthogonal by Löwdin's method, and our own script averages over energy, so counts and shares are approximate.", "A shell's centre is the mean energy of the middle 80% of its filled states, over all its element's atoms, and its marks are the means around their 10% and 90% points. Its count includes its share of the bonds, so a formally empty shell has one too.", "What a shell has below the lowest energy that is counted, as in the 2s bands of N, O and F, is left out, so its count can be short.", "In our tests against measurement (in arXiv:1505.05245 and arXiv:2007.11150), r²SCAN put the d states of Zn and Cd 1.6 to 3.2 eV too high.", "Energies are from the valence-band top, and states are counted down to −12 eV, or −17 for Zn 3d. A shell may have gaps between its marks, so its centre is a mean and needn't be a level. Weight in a distant band can pull a mark far out, and the centre too.", "The shares of the highest filled and the lowest empty state are means over any states that are degenerate with them. Those within 0.3 eV can differ, since a flatter band nearby can outweigh that state.", "The rest of the states lies in shells that aren't named, such as most elements' outer s, or in no orbital, as between the atoms. Most metals' empty p shells aren't projected on, so their neighbours' counts and shares take in part of that weight.", "The remaining notes are on the crystal's structure and ground state.", "In a wide-gap oxide of Ti, V, Nb, Ta, Mo or W, the gap in r²SCAN is typically 0 to 15% below the measured edge of absorption, by our tests."], "caution": "The crystal's structure or ground state is in some doubt; see the notes after the results.", "structure": {"cell": {"a": 8.376}, "sites": [["Zn", "8c", 0.2566, 0.2566, 0.2566], ["Ti", "12d", 0.125, 0.3628, 0.8872], ["O", "8c", 0.3917, 0.3917, 0.3917], ["O", "24e", 0.1071, 0.1397, 0.3912]], "relaxed_in": "r²SCAN", "starting_structure": "a calculated one from the Open Quantum Materials Database"}, "values": {"filled_shells": {"Zn 3d": {"electrons_per_atom": 9.9, "centre_eV": -4.09, "lower_mark_eV": -5.0, "upper_mark_eV": -1.7}, "Ti 3d": {"electrons_per_atom": 1.9, "centre_eV": -2.95, "lower_mark_eV": -4.9, "upper_mark_eV": -1.0}, "O 2p": {"electrons_per_atom": 5.0, "centre_eV": -2.3, "lower_mark_eV": -4.8, "upper_mark_eV": -0.5}}, "shares_within_0.3_eV_of_the_valence_band_top_percent": {"O 2p": 87, "Zn 3d": 9, "Ti 3d": 3, "the rest": 2}, "shares_within_0.3_eV_of_the_conduction_band_bottom_percent": {"Ti 3d": 71, "O 2p": 11, "the rest": 18}, "shares_of_the_highest_filled_state_percent": {"O 2p": 87, "Zn 3d": 10, "Ti 3d": 1, "the rest": 2}, "shares_of_the_lowest_empty_state_percent": {"Ti 3d": 70, "O 2p": 8, "the rest": 22}}, "ground_state": {"method": "r²SCAN", "program": "our DFT code", "energy_above_hull_meV_per_atom": 0, "magnetic_order": "none"}, "notes_on_the_results": {"notes": ["The remaining notes are on the crystal's structure and ground state.", "Learned potentials relaxed some other structures of this formula and put them higher, and DFT didn't calculate them, so one may still be lower."]}, "run_times": {"this_property": ["Our DFT code, r²SCAN single point with density of states (52 atoms, 3×3×3 k-mesh, 7×7×7 k-mesh for the density of states): 74 s on 16 vCPUs (AMD EPYC)."]}}